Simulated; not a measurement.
{"formula": "Y3Pd7Ge2", "space_group": "I4/mmm", "property": "electric field gradients and quadrupole couplings", "method": {"name": "r²SCAN", "program": "our DFT code", "known_error": "In our tests on 74 crystals, 83 quadrupole couplings of various elements lay typically 10% from the measured ones, and within 25% four times in five, though small ones can be far off."}, "notes": ["The gradients are for atoms at rest. Vzz is the tensor's principal value of largest size. A coupling is the size of eQVzz/h, for the isotope's tabulated quadrupole moment Q (Stone, IAEA, INDC(NDS)-0833, 2021). A site's number counts its element's sites in the structure's order."], "caution": "Some of these results are doubtful; see the notes after them.", "structure": {"cell": {"a": 4.016, "c": 27.361}, "sites": [["Y", "2a", 0, 0, 0], ["Y", "4e", 0, 0, 0.1745], ["Pd", "2b", 0, 0, 0.5], ["Pd", "4e", 0, 0, 0.2779], ["Pd", "8g", 0, 0.5, 0.0782], ["Ge", "4e", 0, 0, 0.3692]], "relaxed_in": "r²SCAN", "starting_structure": "a calculated one from the Alexandria database"}, "values": {"sites": {"Y1": {"Vzz_1e21_V_per_m2": 1.32, "asymmetry": 0.0}, "Y2": {"Vzz_1e21_V_per_m2": -2.45, "asymmetry": 0.0}, "Pd1": {"Vzz_1e21_V_per_m2": -11.4, "asymmetry": 0.0, "isotope": "105Pd", "quadrupole_coupling_size_MHz": 182, "highest_NQR_line_MHz": 54.5}, "Pd2": {"Vzz_1e21_V_per_m2": -2.89, "asymmetry": 0.0, "isotope": "105Pd", "quadrupole_coupling_size_MHz": 46.0, "highest_NQR_line_MHz": 13.8}, "Pd3": {"Vzz_1e21_V_per_m2": 3.64, "asymmetry": 0.46, "isotope": "105Pd", "quadrupole_coupling_size_MHz": 58.1, "highest_NQR_line_MHz": 16.8}, "Ge": {"Vzz_1e21_V_per_m2": -2.44, "asymmetry": 0.0, "Vzz_axis": "along c (towards a neighbouring Pd)", "isotope": "73Ge", "quadrupole_coupling_size_MHz": 11.6, "highest_NQR_line_MHz": 1.93}}}, "ground_state": {"method": "r²SCAN", "program": "our DFT code", "energy_above_hull_meV_per_atom": 79, "magnetic_order": "none"}, "notes_on_the_results": {"notes": ["By Löwdin's projections, Ge's p orbital along the axis of Vzz holds 1.05 electrons, and the two across it 1.02 each on average. These counts move charge from anions to cations, so they compare only between sites with like neighbours, and to about 0.03 electron. In our tests an imbalance of under 0.2 electron followed the gradient poorly.", "The gradient at Pd1, Pd2 and Pd3 is what is left of large parts that cancel. In our repeats of gradients over 0.3 × 10²¹ V/m² that passed our other checks, our DFT code's and VASP's sizes differed by over a quarter at 3 of 36 sites of Pd and 12 of 55 of Pt.", "At Y1, Y2, Pd1, Pd2 and Pd3, a coarser mesh of k-points may change the gradient by up to a quarter, or by 0.04 × 10²¹ V/m² where it is small."]}, "run_times": {"this_property": ["Our DFT code, r²SCAN single point with electric field gradients (12 atoms, 1,024 k-points): 28 s on 16 vCPUs (Intel Xeon).", "Our DFT code, r²SCAN single point with electric field gradients (12 atoms, 400 k-points): 36 s on 4 vCPUs (Intel Xeon).", "Our DFT code, r²SCAN single point (12 atoms, 400 k-points): 55 s on 4 vCPUs (Intel Xeon).", "Together these used 14 vCPU-minutes."]}}